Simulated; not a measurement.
{"formula": "Ge2AsS2", "space_group": "C2/m", "property": "plasma frequency and Fermi velocity", "method": {"name": "r²SCAN+rVV10", "program": "The DFT code and BoltzTraP2 26.3.1", "known_error": "In our tests on 28 metals, its plasma frequencies missed the measured ones by 13% in the median and were mostly too high, most of all in the magnets Fe and FeSn, at 1.7 and 2.6 times the measured."}, "notes": ["BoltzTraP2 interpolated the bands from 749 irreducible k-points. The sums over the Fermi surface are at 300 K, without spin–orbit coupling. The plasma frequency is Drude's, unscreened. All electrons are taken to have one mean free path λ, which isn't calculated. Correlations that make electrons heavier are left out."], "caution": "The crystal's structure or ground state is in some doubt; see the notes after the results.", "values": {"plasma_frequency_eV": 2.45, "rms_fermi_velocity_1e5_m_per_s": 5.5, "resistivity_times_mean_free_path_1e-16_ohm_m2": 45.6, "lowest_plasma_frequency_eV": 0.45, "highest_plasma_frequency_eV": 3.35, "resistivity_times_mean_free_path_along_best_axis_1e-16_ohm_m2": 24.8, "resistivity_times_mean_free_path_along_worst_axis_1e-16_ohm_m2": null}, "structure": {"cell": {"a": 19.172, "b": 3.482, "c": 7.141, "beta": 97.17}, "sites": [["Ge", "4i", 0.1053, 0, 0.3783], ["Ge", "4i", 0.3371, 0, 0.0869], ["As", "4i", 0.2378, 0, 0.3831], ["S", "4i", 0.0969, 0, 0.759], ["S", "4i", 0.4273, 0, 0.8272]], "relaxed_in": "r²SCAN+rVV10", "starting_structure": "a calculated one from the Alexandria database"}, "ground_state": {"method": "r²SCAN+rVV10", "program": "dft", "energy_above_hull_meV_per_atom": 197, "magnetic_order": "none"}, "notes_on_the_results": {"notes": ["The plasma frequency is 3.35 eV along c, 2.57 along b and 0.45 normal to the bc plane, with a root mean square of 2.45.", "The resistivity times λ is 24.8 × 10⁻¹⁶ Ω m² along c, 40.5 along b and 1400 normal to the bc plane, with a harmonic mean of 45.6. A product of over 999 isn't given as a value, since it is only rough, and the k-mesh's noise can make it far too low.", "The remaining notes are on the crystal's structure and ground state.", "Started from a learned potential's guess instead, DFT relaxes the crystal into another form, with space group C2/m and 22.35 Å³ per atom, which is 44 meV per atom lower, and which the energy above the hull doesn't count."]}, "run_times": {"this_property": ["r²SCAN+rVV10 single point with band energies, 5 runs (10 atoms, 225 k-points): from 9 s (bands at 104 k-points) to 19 s (bands at 320 k-points) on 16 vCPUs (AMD EPYC), summing to 74 s.", "BoltzTraP2, band interpolation and Boltzmann transport, 3 runs (10 atoms, 3 bands): from 3 s (104 irreducible k-points) to 5 s (749 irreducible k-points) on 4 vCPUs (AMD EPYC), summing to 12 s.", "Together these used 21 vCPU-minutes."]}}